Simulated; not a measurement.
{"formula": "Y2SiO4(CO3)", "space_group": "P-1", "property": "Seebeck coefficient against doping and temperature", "of": {"carriers": "electrons"}, "method": {"name": "Boltzmann equation at a constant relaxation time, on r²SCAN's bands with spin–orbit coupling", "program": "The DFT code and BoltzTraP2 26.3.1"}, "notes": ["BoltzTraP2 interpolated the bands from 294 k-points that symmetry leaves distinct, and misses further points near the edges by about 2 meV.", "Each mass is that of one parabolic band with as many electrons and the same conductivity or Seebeck coefficient.", "The values without an axis are for grains of all orientations side by side. In so low a symmetry the axes are the conductivity's principal ones, which are found anew at each doping and temperature.", "While one sign of carrier conducts, the coefficient depends on how the relaxation time changes with energy, and not on its length. The second set of values has scattering in proportion to the density of states, which in doped crystals missed measurements by more, nearly always falling short, and sometimes had the wrong sign.", "Doping only moves the Fermi level in the static crystal's bands, which is crude at 10²¹ per cm³. Phonon drag and polarons are left out, and whether the crystal can be so doped or so heated isn't calculated.", "The remaining notes are on the crystal's structure and ground state.", "The gap in r²SCAN is typically 20 to 30% too narrow, by our tests."], "caution": "Some of these results are doubtful; see the notes after them.", "values": {"net_doping_per_cm3": [1e+18, 1e+19, 1e+20, 1e+21], "seebeck_coefficient_microvolt_per_K": {"300 K": [-747, -549, -351, -153], "600 K": [-790, -591, -393, -192], "900 K": [-817, -619, -420, -220]}, "seebeck_coefficient_with_scattering_by_density_of_states_microvolt_per_K": {"300 K": [-711, -513, -318, -138], "600 K": [-783, -585, -387, -191], "900 K": [-819, -621, -422, -225]}, "seebeck_coefficient_by_axis_microvolt_per_K": {"best conducting": {"300 K": [-742, -544, -346, -147], "600 K": [-785, -586, -388, -187], "900 K": [-814, -615, -417, -218]}, "second": {"300 K": [-742, -544, -346, -155], "600 K": [-794, -596, -397, -198], "900 K": [-825, -626, -428, -229]}, "third": {"300 K": [-766, -568, -368, -162], "600 K": [-793, -595, -396, -192], "900 K": [-813, -615, -416, -215]}}, "conductivity_over_relaxation_time_1e18_per_ohm_m_s": {"300 K": [0.007, 0.07, 0.7, 6.5], "600 K": [0.0053, 0.053, 0.53, 4.9], "900 K": [0.0043, 0.042, 0.42, 4.0]}, "conductivity_over_relaxation_time_by_axis_1e18_per_ohm_m_s": {"best conducting": {"300 K": [0.01, 0.1, 1.0, 9.3], "600 K": [0.0074, 0.074, 0.73, 6.7], "900 K": [0.0058, 0.058, 0.58, 5.4]}, "second": {"300 K": [0.0064, 0.063, 0.63, 5.8], "600 K": [0.0048, 0.048, 0.48, 4.5], "900 K": [0.004, 0.04, 0.4, 3.8]}, "third": {"300 K": [0.0045, 0.045, 0.45, 4.4], "600 K": [0.0037, 0.037, 0.37, 3.4], "900 K": [0.003, 0.03, 0.29, 2.8]}}, "fermi_level_above_the_conduction_band_bottom_eV": {"300 K": [-0.17, -0.11, -0.04, 0.03], "600 K": [-0.38, -0.26, -0.14, -0.01], "900 K": [-0.61, -0.43, -0.25, -0.06]}, "conductivity_mass_in_electron_masses": {"300 K": [4.0, 4.0, 4.0, 4.3], "600 K": [5.3, 5.3, 5.4, 5.8], "900 K": [6.6, 6.6, 6.7, 7.1]}, "seebeck_mass_in_electron_masses": {"300 K": [7.1, 7.1, 7.1, 6.3], "600 K": [5.0, 5.0, 4.9, 4.5], "900 K": [4.1, 4.1, 4.1, 3.8]}, "highest_power_factor_over_relaxation_time_1e10_W_per_m_K2_s": {"300 K": 16, "600 K": 18, "900 K": 19}, "doping_at_that_power_factor_per_cm3": {"300 K": 7e+20, "600 K": 1e+21, "900 K": 1e+21}, "seebeck_coefficient_at_that_power_factor_microvolt_per_K": {"300 K": -183, "600 K": -195, "900 K": -220}, "gap_of_these_bands_eV": 5.58}, "structure": {"cell": {"a": 6.464, "b": 6.579, "c": 6.654, "alpha": 95.62, "beta": 116.35, "gamma": 92.57}, "sites": [["Y", "2i", 0.2437, 0.3317, 0.3113], ["Y", "2i", 0.2489, 0.0858, 0.7983], ["Si", "2i", 0.2365, 0.842, 0.2587], ["C", "2i", 0.3054, 0.5891, 0.7666], ["O", "2i", 0.0204, 0.2483, 0.9377], ["O", "2i", 0.1567, 0.7159, 0.75], ["O", "2i", 0.1679, 0.0161, 0.4114], ["O", "2i", 0.2348, 0.4031, 0.6653], ["O", "2i", 0.3727, 0.6679, 0.4072], ["O", "2i", 0.3862, 0.9667, 0.1591], ["O", "2i", 0.4774, 0.3538, 0.122]], "relaxed_in": "r²SCAN", "starting_structure": "a measured one from the Crystallography Open Database"}, "ground_state": {"method": "r²SCAN", "program": "dft", "energy_above_hull_meV_per_atom": 0, "magnetic_order": "none"}, "notes_on_the_results": {"notes": ["The bands have a gap of 5.58 eV, against a gap of 5.58 eV without spin–orbit coupling.", "Within 0.3 eV of their bottom, the conduction bands have minima at the zone-boundary point k = (0, 0.5, −0.5) (one valley), at a point near k = (0.15, 0.2, 0.2) (2 valleys, 0.15 eV higher) and at a point near k = (0.17, 0.47, −0.25) (2 valleys, 0.19 eV higher). Here k is in the reciprocal axes of the conventional cell. Valleys with a barrier of under 15 meV between them count as one.", "The highest power factor is sought among the dopings of 10¹⁷ to 10²¹ per cm³ that give the coefficient the carriers' own sign, and leave the Fermi level within 0.5 eV of the gap. At 900 K it is still rising at one of those limits."], "on_the_method": {"known_error": "In our only tests with gaps over 1 eV in r²SCAN, on three oxides and TiCoSb, whose gaps reach 2.2 eV, it fell short of all 14 measured coefficients, typically by a third."}}, "run_times": {"this_property": ["r²SCAN+SOC single point with band energies, 2 runs (22 atoms, 48 k-points): 47 s (bands at 92 k-points) and 1.7 min (bands at 242 k-points) on 16 vCPUs (AMD EPYC).", "BoltzTraP2, band interpolation and Boltzmann transport (22 atoms, 16 bands, 294 irreducible k-points): 5 s on 4 vCPUs (AMD EPYC).", "BoltzTraP2, band interpolation and search for valleys (22 atoms, 16 bands, 294 irreducible k-points): 2 s on 4 vCPUs (AMD EPYC).", "Together these used 40 vCPU-minutes."]}}